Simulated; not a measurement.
{"formula": "LaYCo", "space_group": "Cm", "property": "electric field gradients and quadrupole couplings", "method": {"name": "r²SCAN", "program": "dft", "known_error": "In our tests on 74 crystals, none a known magnet or with a U, 83 quadrupole couplings lay typically 10% from the measured ones, but small ones can be far off, and in four salts with nearly degenerate d orbitals Fe's Mössbauer splittings were mostly 1.6 to 3 times too large."}, "notes": ["The gradients are for atoms at rest. Vzz is the tensor's principal value of largest size. A coupling is the size of eQVzz/h, for the isotope's tabulated quadrupole moment Q (Stone, IAEA, INDC(NDS)-0833, 2021). A site's number counts its element's sites in the structure's order.", "The gradients are those of the magnetic state, whose order, uneven filling of the orbitals or slight distortion can give a site a gradient or an asymmetry that the structure's symmetry forbids. Where it makes a site's atoms differ, the largest is given. An NQR line leaves out the hyperfine field of that order, which would split it.", "The remaining notes are on the crystal's structure and ground state.", "r²SCAN puts the magnetic metals Cr, Fe and Co too low in energy beside many of their compounds, so one that has been made can seem unstable, most of all where that element is among its competing phases.", "r²SCAN can give a metal moments that are too large, or that the real one lacks, and can choose the wrong order."], "structure": {"cell": {"a": 13.181, "b": 3.605, "c": 8.349, "beta": 125.81}, "sites": [["La", "2a", 0, 0, 0], ["La", "2a", 0.4206, 0, 0.341], ["Y", "2a", 0.1717, 0, 0.8084], ["Y", "2a", 0.7565, 0, 0.484], ["Co", "2a", 0.4672, 0, 0.6955], ["Co", "2a", 0.7034, 0, 0.1016]], "relaxed_in": "r²SCAN", "starting_structure": "a calculated one from the Alexandria database"}, "values": {"sites": {"La1": {"Vzz_1e21_V_per_m2": 6.89, "asymmetry": 0.78, "isotope": "139La", "quadrupole_coupling_size_MHz": 34.3, "highest_NQR_line_MHz": 6.88}, "La2": {"Vzz_1e21_V_per_m2": -14.0, "asymmetry": 0.33, "isotope": "139La", "quadrupole_coupling_size_MHz": 69.9, "highest_NQR_line_MHz": 14.8}, "Y1": {"Vzz_1e21_V_per_m2": -1.98, "asymmetry": 0.37}, "Y2": {"Vzz_1e21_V_per_m2": -1.92, "asymmetry": 0.63}, "Co1": {"Vzz_1e21_V_per_m2": -4.66, "asymmetry": 0.15, "Vzz_axis": "at 76° to its shortest bond (to La)", "isotope": "59Co", "quadrupole_coupling_size_MHz": 47.3, "highest_NQR_line_MHz": 10.1}, "Co2": {"Vzz_1e21_V_per_m2": 3.59, "asymmetry": 0.69, "Vzz_axis": "along b", "isotope": "59Co", "quadrupole_coupling_size_MHz": 36.4, "highest_NQR_line_MHz": 7.41}}}, "ground_state": {"method": "r²SCAN", "program": "dft", "energy_above_hull_meV_per_atom": 78, "magnetic_order": "antiferromagnetic"}, "notes_on_the_results": {"notes": ["By Löwdin's projections, Co1's d orbitals hold 7.87 electrons, and dxy + dx²−y² − (dxz + dyz)/2 − dz² is +0.01, with z along the axis of Vzz; Co2's d orbitals hold 7.86 electrons, and dxy + dx²−y² − (dxz + dyz)/2 − dz² is +0.08, with z along the axis of Vzz. These counts move charge from anions to cations, so they compare only between sites with like neighbours, and to about 0.03 electron. A positive imbalance makes Vzz more positive, but uneven p orbitals, which aren't counted, often outweigh it.", "At La1, La2, Y1 and Y2, a coarser mesh of k-points may change the gradient by up to a quarter, or by 0.04 × 10²¹ V/m² where it is small.", "The remaining notes are on the crystal's structure and ground state.", "Another structure of this formula, one from Alexandria in space group Immm, lies 7 meV per atom below the crystal."]}, "run_times": {"this_property": ["r²SCAN single point with electric field gradients, 2 runs (12 atoms, spin-polarised): 4.2 min (324 k-points) and 5.7 min (640 k-points) on 16 vCPUs (AMD EPYC).", "r²SCAN single point (12 atoms, 324 k-points, spin-polarised): 3.5 min on 16 vCPUs (AMD EPYC).", "Together these used 3.6 vCPU-hours."]}}